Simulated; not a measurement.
{"formula": "K3SrMg2Cl9", "space_group": "P-3m1", "property": "effective masses", "method": {"name": "r²SCAN+rVV10 without spin–orbit coupling or phonons, as the bare bands' conductivity masses, averaged over each edge's carriers at 300 K", "program": "The DFT code and BoltzTraP2 26.3.1", "known_error": "In our tests against HSE06 with spin–orbit coupling, r²SCAN's mean masses were 8% off for the electrons of 12 semiconductors and 13% off for the holes of nine, which were mostly too light."}, "notes": ["A carrier's mass is the harmonic mean over directions.", "The distance to the next band is the least at one k-point, among the states within 0.1 eV of the edge.", "Spin–orbit coupling splits a degenerate valence top, and can make the holes' density-of-states mass lighter.", "The remaining notes are on the crystal's structure and ground state.", "The gap of a halide in r²SCAN+rVV10 is typically 25 to 35% too narrow, by our tests."], "structure": {"cell": {"a": 7.156, "c": 9.301}, "sites": [["K", "1a", 0, 0, 0], ["K", "2d", "1/3", "2/3", 0.2773], ["Sr", "1b", 0, 0, 0.5], ["Mg", "2d", "1/3", "2/3", 0.8435], ["Cl", "3e", 0.5, 0, 0], ["Cl", "6i", 0.1715, 0.8285, 0.695]], "relaxed_in": "r²SCAN+rVV10", "starting_structure": "a calculated one from the Alexandria database"}, "values": {"electron_mass_mₑ": 0.46, "electron_masses_by_direction_mₑ": {"in the ab plane": 0.48, "along c": 0.43}, "electron_density_of_states_mass_mₑ": 0.45, "effective_density_of_conduction_states_at_300_K_per_cm3": 7.7e+18, "conduction_bottom_at": "Γ", "distance_to_the_next_conduction_band_eV": 0.81, "hole_mass_mₑ": 2.3, "hole_masses_by_direction_mₑ": {"in the ab plane": 2.0, "along c": 3.2}, "hole_density_of_states_mass_mₑ": 8.3, "effective_density_of_valence_states_at_300_K_per_cm3": 6e+20, "valence_top_at": "A", "distance_to_the_next_valence_band_eV": 0.0}, "ground_state": {"method": "r²SCAN+rVV10", "program": "dft", "energy_above_hull_meV_per_atom": 66, "magnetic_order": "none"}, "notes_on_the_results": {"notes": ["Two bands meet at the valence top, to within 5 meV."]}, "run_times": {"this_property": ["r²SCAN+rVV10 single point with band energies, 6 runs (15 atoms, 36 k-points): from 10 s (bands at 24 k-points) to 30 s (bands at 320 k-points) on 16 vCPUs, summing to 1.9 min.", "BoltzTraP2, band interpolation and Boltzmann transport (15 atoms, 10 bands, 437 irreducible k-points): 10 s on 4 vCPUs (AMD EPYC).", "Together these used 31 vCPU-minutes."]}}